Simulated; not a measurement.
{"formula": "Bi6MoO12", "space_group": "R-3", "property": "large polarons", "method": {"name": "r²SCAN, by Fröhlich's model and Feynman's solution of it, from the band masses, the Born charges and the vibrations at Γ", "program": "dft", "known_error": "In our tests on six simple semiconductors and halides, the electrons' coupling lay within 20% of the value that follows from measurements in five (listed by Devreese, arXiv:cond-mat/0004497) and was half of it in CuCl (whose measured phonon we took from memory), and holes, edges of d or f bands and compounds of Pb, Bi or Po weren't tested."}, "notes": ["Spin–orbit coupling is left out. Where an edge is made of the levels of Bi, other than s levels, it can change that carrier's mass severalfold, and the other values change with the mass.", "Masses are in electron masses, at the polar phonons' energy from each band edge, and α is the Fröhlich coupling. The model leaves out short-range forces, which can trap a carrier whatever its α.", "Here k is in the reciprocal vectors of the cell that is given.", "The remaining notes are on the crystal's structure and ground state.", "With spin–orbit coupling a gap in r²SCAN is usually too narrow, so it needn't be nearer the real one than the gap without."], "structure": {"cell": {"a": 10.407, "c": 9.354}, "sites": [["Bi", "18f", 0.0472, 0.2387, 0.6599], ["Mo", "3a", 0, 0, 0], ["O", "18f", 0.0412, 0.1694, 0.8837], ["O", "18f", 0.0397, 0.2001, 0.3861]], "relaxed_in": "r²SCAN", "starting_structure": "a calculated one from the Alexandria database"}, "values": {"electron_frohlich_coupling": 2.28, "electron_polaron_binding_meV": 132, "electron_polaron_mass_m_e": 1.9, "hole_frohlich_coupling": 2.49, "hole_polaron_binding_meV": 147, "hole_polaron_mass_m_e": 2.1, "mean_longitudinal_polar_phonon_meV": 56}, "ground_state": {"method": "r²SCAN", "program": "dft", "energy_above_hull_meV_per_atom": 31, "magnetic_order": "none"}, "notes_on_the_results": {"notes": ["ε∞ is 6.58 and ε₀ is 77.4, and 1/ε∞ − 1/ε₀, as a mean over directions, is 0.138. The longitudinal polar modes that screen most lie between 21 and 84 meV. One mean stands for them only roughly.", "Electrons, at the zone-boundary point k = (0.5, 0, 0.5): the conductivity mass is 1.2, and α uses ⟨√m⟩² = 1.0. Summed over the polar modes, α is 2.28, and with a mean phonon of 56 meV the length √(ħ/2mω) is 8.0 Å. The polaron is bound by 132 meV, and its mass is 1.9. Another valley at a point near k = (0.4, 0.38, 0.07), 0.11 eV further from the gap, is left out.", "Holes, at the zone-boundary point k = (0, 1, 0.5): the conductivity mass is 1.2, and α uses ⟨√m⟩² = 1.3, over 2 bands. Summed over the polar modes, α is 2.49, and with a mean phonon of 57 meV the length √(ħ/2mω) is 7.3 Å. The polaron is bound by 147 meV, and its mass is 2.1. With the band's anisotropy, the coupling adds to the polaron's mass, to first order, as α = 2.79 would in a round band. The bands' mixing, which is left out, would make the polaron heavier. By direction and band, the masses run from about 0.60 to 4.0 or more, so one mass stands for them only roughly. The band is no ellipsoid, and by a rough estimate its warping could change the polaron's mass by a tenth to a fifth.", "Each band within 0.12 eV of an edge is calculated out to 0.4 Å⁻¹ from it, and interpolated smoothly between the calculated directions. The conductivity mass is from the carriers' mean squared speed in those bands, by Boltzmann's weights. Their kT is set to two fifths of the phonons' energy, so that a parabolic band's current would be carried at that energy.", "For the coupling and the range of masses, a band is taken as a parabola in each direction, which understates α and the polaron's mass where it flattens further out. Where it doesn't reach the phonons' energy, the parabola is fitted where it comes nearest to that, and is rough. In the coupling, a split-off band counts by its Boltzmann factor at 300 K, or is left out if it's over 0.04 eV away and flat in some direction. A polaron's mass is the conductivity mass times the factor that Feynman's whole solution gives for the ellipsoid that best fits its band.", "The remaining notes are on the crystal's structure and ground state.", "Without spin–orbit coupling, a wide gap in r²SCAN of an oxide of Bi is typically within about 10% of the measured edge of absorption."]}, "run_times": {"this_property": ["r²SCAN DFPT Γ-point phonons, permittivity and Born charges with their ground state (19 atoms, 4×4×4 k-mesh, further k-points of its own for the field's response): 64 s on 16 vCPUs (AMD EPYC).", "r²SCAN DFPT Γ-point phonons with their ground state (19 atoms, 176 k-points): 2.1 min on 16 vCPUs (AMD EPYC).", "r²SCAN single point with band energies, 4 runs (19 atoms, 54 k-points): from 9 s (bands at 33 k-points) to 16 s (bands at 77 k-points) on 16 vCPUs (AMD EPYC), summing to 48 s.", "r²SCAN single point with band energies (19 atoms, 54 k-points, bands at 19 k-points): 16 s on 4 vCPUs (AMD EPYC).", "Together these used 64 vCPU-minutes."]}}